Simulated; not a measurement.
{"formula": "LaNiSi", "space_group": "P-6m2", "property": "electric field gradients and quadrupole couplings", "method": {"name": "r²SCAN", "program": "our DFT code", "known_error": "In our tests on 74 crystals, 83 quadrupole couplings of various elements lay typically 10% from the measured ones, and within 25% four times in five, though small ones can be far off."}, "notes": ["The gradients are for atoms at rest. Vzz is the tensor's principal value of largest size. A coupling is the size of eQVzz/h, for the isotope's tabulated quadrupole moment Q (Stone, IAEA, INDC(NDS)-0833, 2021).", "The gradient at Ni is less sure than the known error says. In our repeats of gradients over 0.3 × 10²¹ V/m² that passed our other checks, our DFT code's and VASP's sizes differed by over a quarter at 17 of 48 sites of Ni and 12 of 44 of Ir, against 4% of all others."], "caution": "Some of these results are doubtful; see the notes after them.", "values": {"sites": {"La": {"Vzz_1e21_V_per_m2": -13.9, "asymmetry": 0.0, "Vzz_axis": "along c", "isotope": "139La", "quadrupole_coupling_size_MHz": 69.4, "highest_NQR_line_MHz": 14.9}, "Ni": {"Vzz_1e21_V_per_m2": 3.35, "asymmetry": 0.0, "isotope": "61Ni", "quadrupole_coupling_size_MHz": 13.1, "highest_NQR_line_MHz": 6.56}, "Si": {"Vzz_1e21_V_per_m2": 0.58, "asymmetry": 0.0}}}, "structure": {"cell": {"a": 4.033, "c": 4.385}, "sites": [["La", "1a", 0, 0, 0], ["Ni", "1d", "1/3", "2/3", 0.5], ["Si", "1f", "2/3", "1/3", 0.5]], "relaxed_in": "r²SCAN", "starting_structure": "a calculated one from the Alexandria database"}, "ground_state": {"method": "r²SCAN", "program": "our DFT code", "energy_above_hull_meV_per_atom": 35, "magnetic_order": "none"}, "notes_on_the_results": {"notes": ["At Ni and Si, a coarser mesh of k-points may change the gradient by up to a quarter, or by 0.04 × 10²¹ V/m² where it is small.", "The remaining notes are on the crystal's structure and ground state.", "The crystal lies 35 meV per atom above another structure of this formula, one from Alexandria in space group P2_13.", "Another structure of this formula, one from the Materials Project in space group I4_1md, lies 9 meV per atom below the crystal."]}, "run_times": {"this_property": ["Our DFT code, r²SCAN single point with electric field gradients (3 atoms, 20,384 k-points): 27 s on 16 vCPUs (Intel Xeon).", "Our DFT code, r²SCAN single point with electric field gradients (3 atoms, 7,600 k-points): 45 s on 4 vCPUs (Intel Xeon).", "Together these used 10 vCPU-minutes."]}}